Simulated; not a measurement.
{"formula": "LaAgZnAs2", "space_group": "P3m1", "property": "Seebeck coefficient against doping and temperature", "of": {"carriers": "holes"}, "method": {"name": "Boltzmann equation at a constant relaxation time, on HSE06's bands with spin–orbit coupling, as our own script fitted them to its levels and r²SCAN's", "program": "The DFT code and BoltzTraP2 26.3.1", "known_error": "In our tests on 16 doped crystals with gaps under 1 eV in r²SCAN, it missed 66 measured coefficients by 20 μV/K in the median, and nine in ten by under 70."}, "notes": ["BoltzTraP2 interpolated the bands from 470 k-points that symmetry leaves distinct, and misses further points near the edges by about 3 meV.", "Each mass is that of one parabolic band with as many holes and the same conductivity or Seebeck coefficient. Those are of the holes alone, and count the undoped crystal's own among them.", "The values without an axis are for grains of all orientations side by side.", "While one sign of carrier conducts, the coefficient depends on how the relaxation time changes with energy, and not on its length. The second set of values has scattering in proportion to the density of states, which in doped crystals missed measurements by more, nearly always falling short, and sometimes had the wrong sign.", "Doping only moves the Fermi level in the static crystal's bands, which is crude at 10²¹ per cm³. Phonon drag and polarons are left out, and whether the crystal can be so doped or so heated isn't calculated."], "caution": "Some of these results are doubtful; see the notes after them.", "values": {"net_doping_per_cm3": [1e+18, 1e+19, 1e+20, 1e+21], "seebeck_coefficient_microvolt_per_K": {"300 K": [310, 152, 70, 38], "600 K": [455, 273, 140, 70], "900 K": [285, 357, 204, 99]}, "seebeck_coefficient_with_scattering_by_density_of_states_microvolt_per_K": {"300 K": [225, 68, 15, 20], "600 K": [340, 157, 42, 33], "900 K": [353, 228, 82, 41]}, "seebeck_coefficient_by_axis_microvolt_per_K": {"a": {"300 K": [306, 148, 66, 38], "600 K": [447, 265, 131, 71], "900 K": [299, 347, 193, 99]}, "c": {"300 K": [335, 173, 85, 37], "600 K": [490, 307, 170, 70], "900 K": [240, 394, 234, 98]}}, "conductivity_over_relaxation_time_1e18_per_ohm_m_s": {"300 K": [0.12, 1.0, 7.7, 57], "600 K": [0.091, 0.87, 7.2, 57], "900 K": [0.14, 0.76, 6.7, 56]}, "conductivity_over_relaxation_time_by_axis_1e18_per_ohm_m_s": {"a": {"300 K": [0.15, 1.3, 9.1, 57], "600 K": [0.11, 1.1, 8.3, 58], "900 K": [0.16, 0.88, 7.5, 58]}, "c": {"300 K": [0.052, 0.5, 4.8, 56], "600 K": [0.05, 0.49, 4.9, 55], "900 K": [0.099, 0.51, 5.1, 53]}}, "undoped_seebeck_coefficient_microvolt_per_K": {"600 K": 71, "900 K": 44}, "undoped_seebeck_coefficient_with_scattering_by_density_of_states_microvolt_per_K": {"600 K": 515, "900 K": 337}, "undoped_seebeck_coefficient_by_axis_microvolt_per_K": {"a": {"600 K": 169, "900 K": 74}, "c": {"600 K": -202, "900 K": -40}}, "undoped_conductivity_over_relaxation_time_1e18_per_ohm_m_s": {"600 K": 0.0055, "900 K": 0.11}, "undoped_conductivity_over_relaxation_time_by_axis_1e18_per_ohm_m_s": {"a": {"600 K": 0.0061, "900 K": 0.12}, "c": {"600 K": 0.0043, "900 K": 0.087}}, "undoped_carriers_of_each_sign_per_cm3": {"600 K": 3.5e+16, "900 K": 8.4e+17}, "fermi_level_below_the_valence_band_top_eV": {"300 K": [-0.02, 0.06, 0.2, 0.49], "600 K": [-0.13, 0.0, 0.17, 0.49], "900 K": [-0.23, -0.08, 0.13, 0.47]}, "conductivity_mass_in_electron_masses": {"300 K": [0.24, 0.28, 0.37, 0.5], "600 K": [0.31, 0.33, 0.39, 0.5], "900 K": [0.37, 0.38, 0.42, 0.5]}, "seebeck_mass_in_electron_masses": {"300 K": [0.24, 0.29, 0.52, 1.3], "600 K": [0.38, 0.41, 0.6, 1.2], "900 K": [0.54, 0.56, 0.71, 1.2]}, "highest_power_factor_over_relaxation_time_1e10_W_per_m_K2_s": {"300 K": 8.1, "600 K": 28, "900 K": 55}, "doping_at_that_power_factor_per_cm3": {"300 K": 1e+21, "600 K": 1e+21, "900 K": 1e+21}, "seebeck_coefficient_at_that_power_factor_microvolt_per_K": {"300 K": 38, "600 K": 70, "900 K": 99}, "with_a_coefficient_of_at_least_100_microvolt_per_K": {"highest_power_factor_over_relaxation_time_1e10_W_per_m_K2_s": {"300 K": 3.3, "600 K": 21, "900 K": 55}, "doping_at_that_power_factor_per_cm3": {"300 K": 4e+19, "600 K": 3e+20, "900 K": 1e+21}, "seebeck_coefficient_at_that_power_factor_microvolt_per_K": {"300 K": 100, "600 K": 100, "900 K": 101}}, "gap_of_these_bands_eV": 0.71}, "structure": {"cell": {"a": 4.334, "c": 7.013}, "sites": [["La", "1a", 0, 0, 0], ["Ag", "1b", "1/3", "2/3", 0.3516], ["Zn", "1c", "2/3", "1/3", 0.6082], ["As", "1b", "1/3", "2/3", 0.7359], ["As", "1c", "2/3", "1/3", 0.2401]], "relaxed_in": "r²SCAN", "starting_structure": "a calculated one from the Materials Project"}, "ground_state": {"method": "r²SCAN", "program": "dft", "energy_above_hull_meV_per_atom": 23, "magnetic_order": "none"}, "notes_on_the_results": {"notes": ["The bands are r²SCAN's, corrected by a fit to HSE06's own levels at 42 k-points. Near the edges the fit misses a point that is left out of it by about 5 meV, on average.", "The bands have a gap of 0.71 eV, against a gap of 0.50 eV in r²SCAN with spin–orbit coupling. HSE06 places f bands only roughly, so these results would be unreliable if the narrow f bands of La lay near a band edge, which this calculation doesn't tell.", "Within 0.3 eV of their top, the valence bands have maxima at Γ (one valley) and at Γ (one valley, 0.14 eV lower).", "The undoped crystal's own electrons and holes change the coefficient by 10 μV/K or more up to 10¹⁸ per cm³ at 900 K, and the second set's often at heavier doping and lower temperature too. Those values hang on the gap, and on giving electrons and holes the same relaxation time.", "The undoped values hang on the gap, and the coefficient above all on the assumption that electrons and holes have the same relaxation time. At 600 K they hold only for a perfect crystal, since a real one's defects can outnumber so few carriers. At 300 K the gap is too wide for the sums to give them.", "The highest power factor is sought among the dopings of 10¹⁷ to 10²¹ per cm³ that give the coefficient the carriers' own sign, and leave the Fermi level within 0.5 eV of the gap. At 300, 600 and 900 K it is still rising at one of those limits. At 300, 600 and 900 K its coefficient is under 100 μV/K in size, so the carriers' own conduction of heat would leave a poor thermoelectric.", "The remaining notes are on the crystal's structure and ground state.", "At its size, the gap in r²SCAN is typically 20 to 40% too narrow, by our tests, and can be under half the real one."]}, "run_times": {"this_property": ["r²SCAN+SOC single point with band energies, 4 runs (5 atoms, 196 k-points): from 11 s (bands at 54 k-points) to 18 s (bands at 171 k-points) on 16 vCPUs (AMD EPYC), summing to 59 s.", "r²SCAN+SOC single point with band energies, 3 runs (5 atoms, 196 k-points): from 17 s (bands at 21 k-points) to 70 s (bands at 12 k-points) on 4 vCPUs (Intel Xeon), summing to 1.8 min.", "Gaussian-process model of a hybrid's correction to the bands, 3 runs: 1 to 2 s each on 4 vCPUs (Intel Xeon), summing to 5 s.", "HSE06+SOC single point with band energies, 2 runs (5 atoms, 75 k-points, light settings): 93 s (bands at 12 k-points) and 2.4 min (bands at 18 k-points) on 16 vCPUs (Intel Xeon).", "BoltzTraP2, band interpolation and Boltzmann transport (5 atoms, 10 bands, 470 irreducible k-points): 25 s on 4 vCPUs (Intel Xeon).", "BoltzTraP2, band interpolation and search for valleys (5 atoms, 10 bands, 470 irreducible k-points): 22 s on 4 vCPUs (Intel Xeon).", "Together these used 90 vCPU-minutes."]}}